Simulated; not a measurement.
{"formula": "SeCl4", "space_group": "C2/c", "property": "relaxed structure and ground state", "method": {"name": "r²SCANh", "program": "dft", "in_general": "The crystal is relaxed with density functional theory in a plane-wave PAW code, using r²SCANh, a hybrid of r²SCAN with a tenth of exact exchange, with spin. DFT starts from a learned potential's guess (PET-MAD or PET-OMat) where that lies near the starting structure, and from the starting structure too where the guess goes far. A few collinear magnetic orders are tried wherever a moment survives, and the relaxation keeps the starting symmetry unless such an order lowers it. All this is at 0 K, for perfectly ordered crystals, without zero-point energy, spin–orbit coupling, a Hubbard U or long-range dispersion forces. Here r²SCAN relaxes each crystal first and searches its magnetic orders. r²SCANh then relaxes it again on a coarser k-mesh, and its energy is corrected to the usual mesh by the change that r²SCAN shows between the two. That leaves an error of about 2 meV per atom in an insulator, and up to 20 in a metal. Where both functionals give a crystal no moments and a gap of over 0.15 eV, and r²SCAN shows that the coarser mesh displaces its structure, that is corrected in the same way."}, "values": {"volume_Å3_per_atom": 28.96, "density_g_per_cm3": 2.53, "formation_energy_eV_per_atom": -0.414, "band_gap_eV": 3.88, "least_direct_gap_eV": 3.94, "magnetic_order": "none"}, "structure": {"cell": {"a": 16.868, "b": 10.068, "c": 15.285, "beta": 116.8}, "sites": [["Se", "8f", 0.002, 0.2336, 0.3877], ["Se", "8f", 0.1376, 0.4769, 0.8165], ["Cl", "8f", 0.0009, 0.492, 0.871], ["Cl", "8f", 0.0017, 0.0165, 0.3754], ["Cl", "8f", 0.1046, 0.2457, 0.0693], ["Cl", "8f", 0.1111, 0.2463, 0.5347], ["Cl", "8f", 0.1259, 0.2589, 0.8084], ["Cl", "8f", 0.1254, 0.2494, 0.3118], ["Cl", "8f", 0.2329, 0.4903, 0.7565], ["Cl", "8f", 0.235, 0.4834, 0.9712]], "relaxed_in": "r²SCANh", "starting_structure": "a measured one from the Crystallography Open Database", "before_relaxation": {"space_group": "C2/c", "cell": {"a": 16.548, "b": 9.81, "c": 15.029, "beta": 116.95}, "sites": [["Se", "8f", 0.0031, 0.2327, 0.3896], ["Se", "8f", 0.1404, 0.4714, 0.8175], ["Cl", "8f", 0.0012, 0.486, 0.8734], ["Cl", "8f", 0.0019, 0.0126, 0.3757], ["Cl", "8f", 0.1036, 0.2456, 0.0665], ["Cl", "8f", 0.114, 0.2448, 0.5376], ["Cl", "8f", 0.1299, 0.2492, 0.8092], ["Cl", "8f", 0.1309, 0.2475, 0.3143], ["Cl", "8f", 0.2363, 0.4841, 0.7573], ["Cl", "8f", 0.239, 0.4748, 0.9737]]}}, "measured": ["Measured at an unlisted temperature: a = 16.548 Å, b = 9.810 Å, c = 15.029 Å and β = 116.95° (Zeitschrift für Naturforschung B 36, 1516, 1981; COD 7221331). The relaxed volume is 6.5% larger. In the measured cell, the relaxed fractional coordinates put every atom within 0.12 Å of its measured place."], "notes_on_the_results": {"notes": ["Relaxed SeCl₄: space group C2/c, 40 atoms in the primitive cell, 28.96 Å³ per atom, 2.53 g/cm³", "Neighbours: Se1 and Se2 have 6 Cl (3 at 2.17 to 2.20 and 3 at 2.76 to 2.83 Å) [SeCl₃ trigonal pyramid]. Cl1 has 3 Se (2 at 2.77 and 1 at 2.79 Å). Cl2, Cl3, Cl4, Cl5, Cl7 and Cl8 have 1 Se at 2.17 to 2.20 Å. Cl6 has 3 Se (1 at 2.76, 1 at 2.81 and 1 at 2.83 Å).", "The strongest bonds, judged by their lengths, form separate Se₄Cl₁₆ groups, and the shortest contact between those is Cl–Cl at 3.69 Å.", "Formation energy: −0.414 eV per atom, from trigonal Se (space group P3_121) and Cl₂ molecules.", "Magnetism: no moments.", "r²SCAN had relaxed the crystal to 28.83 Å³ per atom.", "Band gap (r²SCANh): 3.88 eV, indirect, from a point near k = (0.78, 0.05, −0.44) to the zone-boundary point k = (0.5, 0.5, 0). The least direct gap is 3.94 eV, at a point near k = (0, 0.51, 0). On this structure r²SCAN's gap is 3.27 eV, and its least direct gap is 3.33 eV. Here k is in the reciprocal axes of the conventional cell."]}, "run_times": {"this_calculation": ["The learned potential PET-MAD, first guess at the structure, which DFT may not use (40 atoms): 12 s on 4 vCPUs (AMD EPYC).", "r²SCAN single point, 2 runs (40 atoms): 31 s (48 k-points) and 87 s (15 k-points, spin-polarised) on 16 vCPUs (Intel Xeon).", "r²SCAN single point (40 atoms, 3 k-points): 10 s on 4 vCPUs (AMD EPYC).", "r²SCAN relaxation, 2 runs (40 atoms): 25 s (48 k-points, 2 steps) and 43 s (15 k-points, 7 steps) on 16 vCPUs (Intel Xeon).", "r²SCANh relaxation (40 atoms, 3 k-points, 8 steps): 92 s on 32 vCPUs (Intel Xeon).", "r²SCAN single point with band energies, 2 runs (40 atoms, 15 k-points): 41 s (bands at 47 k-points) and 47 s (bands at 57 k-points) on 16 vCPUs (Intel Xeon).", "r²SCANh single point with band energies (40 atoms, 4 k-points, bands at 3 k-points): 80 s on 32 vCPUs (Intel Xeon).", "Together these used 2.8 vCPU-hours."]}}